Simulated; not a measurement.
{"formula": "RbGdS2", "space_group": "R-3m", "property": "relaxed structure and formation energy", "method": {"name": "r²SCAN+rVV10", "program": "dft", "known_error": "On compounds with a large volume per atom in our tests, it missed measured formation enthalpies by 0.06 eV per atom and volumes by 1.7% on average. Its competing phases and elements may have used any of our builds. Put on one zero, their energies agreed within 0.13 meV per atom in nine of ten, but about one magnetic run in fifty ended in another state."}, "notes": ["A learned potential took the relaxation's first steps, and DFT finished it. No distortion of lower symmetry was looked for, except any that an order of spins or orbitals brings, so the crystal may be unstable against one.", "The hull is built from a list of measured and predicted phases of these elements, in the same method. Most of those were relaxed by a learned potential and then loosely by DFT, which in a few left the potential's cell as it was.", "Its gap is called direct or indirect in the zone of the magnetic cell, which is twice as large as the crystal's primitive cell and folds its bands.", "The gap in r²SCAN+rVV10 is typically 20 to 30% too narrow, by our tests.", "r²SCAN+rVV10 can choose the wrong magnetic order, or give one to a crystal that really has none."], "caution": "Some of these results are doubtful; see the notes after them.", "values": {"formation_energy_eV_per_atom": -2.139, "energy_above_hull_meV_per_atom": 0, "cohesive_energy_eV_per_atom": 4.96, "band_gap_eV": 2.63, "gap_is_direct": false, "least_direct_gap_eV": 2.73, "density_g_per_cm3": 4.62, "volume_Å3_per_atom": 27.57, "magnetic_order": "antiferromagnetic", "kind_of_order_is_decided_in_this_method": true, "net_moment_μB_per_formula_unit": 0.0, "dimensions_of_bonding": 3, "is_polar": false, "nearest_neighbours_Å": {"Gd–S": 2.79, "Rb–S": 3.31}, "neighbours": {"Rb": "6 S at 3.31 Å [RbS₆ octahedron, angles 76 to 104°]", "Gd": "6 S at 2.79 Å [GdS₆ octahedron, angles 86 to 94°]", "S": "3 Gd at 2.79 Å and 3 Rb at 3.31 Å"}, "lowest_mixture_of_other_formulas": [{"formula": "Gd2S3", "space_group": "Pnma", "share_of_atoms": 0.625, "formation_energy_eV_per_atom": -2.392, "structure_is_from": "the Materials Project"}, {"formula": "Rb2S", "space_group": "Fm-3m", "share_of_atoms": 0.375, "formation_energy_eV_per_atom": -1.227, "structure_is_from": "the Materials Project"}], "energy_above_that_mixture_meV_per_atom": -184}, "measured": ["Measured at 293 K: a = 4.097 Å and c = 22.874 Å (Delacotte et al., Chemistry of Materials, 2022; COD 4004090). The relaxed volume is 0.5% smaller. In the measured cell, the relaxed fractional coordinates put every atom within 0.02 Å of its measured place.", "The measured optical gap is 3.86 eV, at room temperature, from photoluminescence excitation spectra, on an Eu-doped single crystal, taken here to be of the form with space group R-3m (Jarý et al., Materials, 2015).", "Measured on RbGdS2 (R-3m): band gap 3.86 eV (doped, band edge in photoluminescence excitation).", "Measured: volume 27.71 Å³/atom (293 K, diffraction)."], "structure": {"cell": {"a": 4.091, "c": 22.829}, "sites": [["Rb", "3a", 0, 0, 0], ["Gd", "3b", 0, 0, 0.5], ["S", "6c", 0, 0, 0.2318]], "relaxed_in": "r²SCAN+rVV10", "before_relaxation": {"source": "a measured one from the Crystallography Open Database", "space_group": "R-3m", "cell": {"a": 4.097, "c": 22.874}, "sites": [["Rb", "3a", 0, 0, 0], ["Gd", "3b", 0, 0, 0.5], ["S", "6c", 0, 0, 0.2324]]}}, "notes_on_the_results": {"notes": ["Through its 6 S, Gd shares edges with 6 Gd. That count leaves out Rb.", "The formation energy is relative to bcc Rb, ferromagnetic hcp Gd and orthorhombic S₈.", "Another structure of this formula, one built by analogy with a form of CsGdS₂, in space group P6_3/mmc, lies 1 meV per atom above the crystal, which counts as a tie, and has nearly the same volume.", "The relaxed crystal is itself among the listed phases, one from the Materials Project, and the Materials Project or the COD lists a sample in its space group."]}, "run_times": {"relaxation_and_ground_state": ["r²SCAN+rVV10 single point, 9 runs (spin-polarised): from 3 s (4 atoms, 100 k-points, light settings) to 11 s (4 atoms, 392 k-points) on 4 vCPUs (AMD EPYC), summing to 60 s.", "r²SCAN+rVV10 single point, 2 runs (spin-polarised): 8 s (8 atoms, 196 k-points) and 9 s (16 atoms, 36 k-points, light settings) on 16 vCPUs (AMD EPYC).", "r²SCAN+rVV10 relaxation (4 atoms, 100 k-points, spin-polarised, 4 steps): 9 s on 4 vCPUs (AMD EPYC).", "r²SCAN+rVV10 single point with band energies, 2 runs (8 atoms, 196 k-points, spin-polarised): 7 s (bands at 10 k-points) and 13 s (bands at 88 k-points) on 16 vCPUs (AMD EPYC).", "Together these used 14 vCPU-minutes."]}}